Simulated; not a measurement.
{"formula": "CsRb3Na2I6", "space_group": "C2/m", "property": "electric field gradients and quadrupole couplings", "method": {"name": "r²SCAN+rVV10", "program": "dft", "known_error": "In our tests on 74 crystals, 83 quadrupole couplings of various elements lay typically 10% from the measured ones, and within 25% four times in five, though small ones can be far off."}, "notes": ["The gradients are for atoms at rest. Vzz is the tensor's principal value of largest size. A coupling is the size of eQVzz/h, for the isotope's tabulated quadrupole moment Q (Stone, IAEA, INDC(NDS)-0833, 2021). A site's number counts its element's sites in the structure's order.", "Spin–orbit coupling is left out, which can move the gradients at and beside I. In our tests it moved some heavy elements' by next to nothing, and Bi's in Bi₂Se₃ by over half.", "The remaining notes are on the crystal's structure and ground state.", "The gap of a halide in r²SCAN+rVV10 is typically 25 to 35% too narrow, by our tests.", "With spin–orbit coupling a gap in r²SCAN+rVV10 is usually too narrow, so it needn't be nearer the real one than the gap without."], "structure": {"cell": {"a": 21.741, "b": 5, "c": 10.114, "beta": 103.21}, "sites": [["Cs", "2a", 0, 0, 0], ["Rb", "2c", 0, 0, 0.5], ["Rb", "4i", 0.3396, 0, 0.1682], ["Na", "4i", 0.3263, 0, 0.6555], ["I", "4i", 0.1734, 0, 0.1133], ["I", "4i", 0.1736, 0, 0.5684], ["I", "4i", 0.4834, 0, 0.7302]], "relaxed_in": "r²SCAN+rVV10", "starting_structure": "a calculated one from the Alexandria database"}, "values": {"sites": {"Cs": {"Vzz_1e21_V_per_m2": -5.02, "asymmetry": 0.52, "isotope": "133Cs", "quadrupole_coupling_size_MHz": 0.416, "highest_NQR_line_MHz": 0.087}, "Rb1": {"Vzz_1e21_V_per_m2": 2.99, "asymmetry": 0.08, "isotope": "87Rb", "quadrupole_coupling_size_MHz": 9.64, "highest_NQR_line_MHz": 4.82}, "Rb2": {"Vzz_1e21_V_per_m2": 1.24, "asymmetry": 0.43, "isotope": "87Rb", "quadrupole_coupling_size_MHz": 3.99, "highest_NQR_line_MHz": 2.06}, "Na": {"Vzz_1e21_V_per_m2": -0.2, "asymmetry": 0.77, "isotope": "23Na", "quadrupole_coupling_size_MHz": 0.513, "highest_NQR_line_MHz": 0.281}, "I1": {"Vzz_1e21_V_per_m2": -6.38, "asymmetry": 0.16, "Vzz_axis": "towards a neighbouring Rb", "isotope": "127I", "quadrupole_coupling_size_MHz": 106, "highest_NQR_line_MHz": 31.7}, "I2": {"Vzz_1e21_V_per_m2": -1.82, "asymmetry": 0.4, "Vzz_axis": "at 38° to its shortest bond (to Na)", "isotope": "127I", "quadrupole_coupling_size_MHz": 30.2, "highest_NQR_line_MHz": 8.8}, "I3": {"Vzz_1e21_V_per_m2": 7.7, "asymmetry": 0.08, "Vzz_axis": "towards a neighbouring Na", "isotope": "127I", "quadrupole_coupling_size_MHz": 128, "highest_NQR_line_MHz": 38.4}}}, "ground_state": {"method": "r²SCAN+rVV10", "program": "dft", "energy_above_hull_meV_per_atom": 46, "magnetic_order": "none"}, "notes_on_the_results": {"notes": ["By Löwdin's projections, I1's p orbital along the axis of Vzz holds 1.87 electrons, and the two across it 1.89 each on average; I2's p orbital along the axis of Vzz holds 1.91 electrons, and the two across it 1.91 each on average; I3's p orbital along the axis of Vzz holds 1.88 electrons, and the two across it 1.86 each on average. These counts move charge from anions to cations, so they compare only between sites with like neighbours, and to about 0.03 electron. In our tests an imbalance of under 0.2 electron followed the gradient poorly."]}, "run_times": {"this_property": ["r²SCAN+rVV10 single point with electric field gradients (12 atoms, 80 k-points): 19 s on 16 vCPUs (Intel Xeon).", "r²SCAN+rVV10 single point (12 atoms, 80 k-points): 25 s on 16 vCPUs (Intel Xeon).", "Together these used 12 vCPU-minutes."]}}